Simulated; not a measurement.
{"formula": "C11H9ClN4O4", "space_group": "P-1", "property": "orbital make-up of the electronic states", "method": {"name": "r²SCAN+rVV10, with Löwdin's projections of the states", "program": "our DFT code", "known_error": "In our tests on 61 crystals, our DFT code and VASP agreed within 0.05 eV on a centre and 1 point on a share nine times in ten, but another choice of orbitals often changes a share by 10 to 60% of itself, and typically moves a centre by 0.1 eV, or by 0.3 for an early metal's d and 0.7 for a metal's p."}, "notes": ["Our DFT code projects the states on free atoms' orbitals, made orthogonal by Löwdin's method, and our own script averages over energy, so counts and shares are approximate.", "A shell's centre is the mean energy of the middle 80% of its filled states, over all its element's atoms, and its marks are the means around their 10% and 90% points. Its count includes its share of the bonds, so a formally empty shell has one too.", "What a shell has below the lowest energy that is counted, as in the 2s bands of N, O and F, is left out, so its count can be short.", "Energies are from the valence-band top, and states are counted down to −12 eV. A shell may have gaps between its marks, so its centre is a mean and needn't be a level. Weight in a distant band can pull a mark far out, and the centre too.", "The shares of the highest filled and the lowest empty state are means over any states that are degenerate with them. Those within 0.3 eV can differ, since a flatter band nearby can outweigh that state.", "The rest of the states lies in shells that aren't named, such as most elements' outer s, or in no orbital, as between the atoms.", "The remaining notes are on the crystal's structure and ground state.", "In a crystal of molecules, the gap in r²SCAN+rVV10 was typically 35 to 45% narrower than by G₀W₀ in our tests."], "values": {"filled_shells": {"C 2p": {"electrons_per_atom": 2.5, "centre_eV": -4.97, "lower_mark_eV": -9.1, "upper_mark_eV": -1.0}, "H 1s": {"electrons_per_atom": 0.6, "centre_eV": -6.32, "lower_mark_eV": -9.6, "upper_mark_eV": -3.5}, "O 2p": {"electrons_per_atom": 4.5, "centre_eV": -2.95, "lower_mark_eV": -7.8, "upper_mark_eV": -0.4}, "N 2p": {"electrons_per_atom": 3.2, "centre_eV": -5.44, "lower_mark_eV": -9.5, "upper_mark_eV": -0.8}, "Cl 3p": {"electrons_per_atom": 5.0, "centre_eV": -2.85, "lower_mark_eV": -6.1, "upper_mark_eV": -0.8}}, "shares_within_0.3_eV_of_the_valence_band_top_percent": {"O 2p": 39, "C 2p": 33, "N 2p": 18, "Cl 3p": 8, "the rest": 2}, "shares_within_0.3_eV_of_the_conduction_band_bottom_percent": {"O 2p": 42, "C 2p": 29, "N 2p": 26, "the rest": 3}, "shares_of_the_highest_filled_state_percent": {"O 2p": 64, "C 2p": 25, "Cl 3p": 7, "N 2p": 3, "the rest": 2}, "shares_of_the_lowest_empty_state_percent": {"O 2p": 42, "C 2p": 28, "N 2p": 27, "the rest": 3}}, "structure": {"cell": {"a": 6.537, "b": 7.133, "c": 13.365, "alpha": 79.19, "beta": 90.83, "gamma": 72.46}, "sites": [["C", "2i", 0.0249, 0.2837, 0.3587], ["C", "2i", 0.0854, 0.7464, 0.4409], ["C", "2i", 0.1299, 0.2107, 0.5363], ["C", "2i", 0.1597, 0.7527, 0.3342], ["C", "2i", 0.1873, 0.2255, 0.4365], ["C", "2i", 0.184, 0.1168, 0.0223], ["C", "2i", 0.1911, 0.6726, 0.6227], ["C", "2i", 0.2267, 0.1256, 0.9217], ["C", "2i", 0.243, 0.6879, 0.5222], ["C", "2i", 0.3175, 0.9417, 0.8922], ["C", "2i", 0.3303, 0.7644, 0.055], ["H", "2i", 0.1089, 0.2466, 0.0553], ["H", "2i", 0.1869, 0.267, 0.8678], ["H", "2i", 0.18, 0.9275, 0.1638], ["H", "2i", 0.3148, 0.626, 0.6847], ["H", "2i", 0.3531, 0.1963, 0.4186], ["H", "2i", 0.3568, 0.5915, 0.1984], ["H", "2i", 0.3473, 0.937, 0.813], ["H", "2i", 0.4101, 0.6525, 0.5052], ["H", "2i", 0.4632, 0.4658, 0.0967], ["O", "2i", 0.0583, 0.6172, 0.815], ["O", "2i", 0.0734, 0.9096, 0.2676], ["O", "2i", 0.2757, 0.2349, 0.2387], ["O", "2i", 0.306, 0.6007, 0.3216], ["N", "2i", 0.0854, 0.3015, 0.2541], ["N", "2i", 0.2326, 0.9384, 0.0873], ["N", "2i", 0.3707, 0.7662, 0.9562], ["N", "2i", 0.3833, 0.5936, 0.1217], ["Cl", "2i", 0.3364, 0.1468, 0.6314]], "relaxed_in": "r²SCAN+rVV10", "starting_structure": "a measured one from the Crystallography Open Database"}, "ground_state": {"method": "r²SCAN+rVV10", "program": "our DFT code", "energy_above_hull_meV_per_atom": 339, "magnetic_order": "none"}, "notes_on_the_results": {"notes": ["The remaining notes are on the crystal's structure and ground state.", "Its volume ends 8% smaller than in the measured structure from which it began. The calculation leaves out thermal and zero-point expansion."]}, "run_times": {"this_property": ["Our DFT code, r²SCAN+rVV10 single point with density of states (58 atoms, 48 k-points, 405-point k-mesh for the density of states): 5.1 min on 16 vCPUs (AMD EPYC)."]}}